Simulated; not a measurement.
{"series": "Guests between the atoms in Sb2Te3 (R-3m)", "what_changes": "the guest", "about": "These values are gathered from the members' own records, and the series may have further members that aren't given here. A pair of members is compared in the methods that have both. The methods disagree on it if two put it in opposite orders, each by more than any stated margin, and it's otherwise too close to tell if one is within that margin. Signs are counted likewise. A percentage is null where the mean size is within the margin. Agreement between methods doesn't show that they're right.", "quantities": [{"quantity": "the donor level, at which it stops being positive, in eV below the conduction-band bottom", "methods_and_checks": ["Each member is one guest atom in a supercell at one k-point, corrected for the cell's size, and usually by a larger cell in r²SCAN, which in narrow gaps has four. With VASP its structures were searched for in PBEsol and relaxed in r²SCAN, with rVV10 where that is named. The hybrids HSE06 and DD-RSH-CAM, in our DFT code, start mainly from those and from each other's, and r²SCAN's levels are set against HSE06's band edges, so the three aren't independent. Spin–orbit coupling is left out. Where an element has several sites, members may be on different ones. A value that isn't settled is left out, and the members' own records have further doubts. On 104 measured levels r²SCAN was 14% of the gap off on average, which passed our mark. It missed on 3d metals on a site and in Ge. On 105 measured levels HSE06 was 13% of the gap off on average, which passed our mark. It missed on 3d metals on a site, on interstitials and in Ge. On 98 measured levels DD-RSH-CAM was 16% of the gap off on average, which passed our mark. It missed on 3d metals on a site, on interstitials, in Ge, on single acceptors, on interstitial hydrogen and on 3d metals. The tests of the method as it's run here weren't blind: the calculation, and our rules for which values count, were refined after results on those cases had been seen, though nothing was fitted to them. In earlier blind tests against measurement, all three passed our mark on hydrogen and missed it on single donors, and r²SCAN passed it on 3d metals and missed it on single acceptors. A level in the gap is never negative, so the tally of signs says nothing here."], "members": [{"member": "H", "note": "It is (+1/−1) in each method.", "r²SCAN+rVV10": 0.3, "HSE06": 0.34, "DD-RSH-CAM": 0.23}, {"member": "Li", "note": "A hydrogen-like model gives it in each method.", "r²SCAN+rVV10": 0.0, "HSE06": 0.0, "DD-RSH-CAM": 0.0}, {"member": "B", "note": "A hydrogen-like model gives it in HSE06 and DD-RSH-CAM. None is counted, though there may be one, in r²SCAN+rVV10. At a charge of −1 the larger supercell gave no usable energy for its lowest state.", "HSE06": 0.0, "DD-RSH-CAM": 0.0}, {"member": "C", "note": "None was found in each method."}, {"member": "N", "note": "None is counted, though there may be one, in r²SCAN+rVV10. It isn't settled in HSE06 and DD-RSH-CAM."}, {"member": "O", "note": "None is counted, though there may be one, in each method."}, {"member": "F", "note": "None was found in each method."}, {"member": "Na", "note": "A hydrogen-like model gives it in each method.", "r²SCAN+rVV10": 0.0, "HSE06": 0.0, "DD-RSH-CAM": 0.0}, {"member": "Mg", "note": "A hydrogen-like model gives it in each method.", "r²SCAN+rVV10": 0.0, "HSE06": 0.0, "DD-RSH-CAM": 0.0}, {"member": "Al", "note": "None is counted, though there may be one, in r²SCAN+rVV10. It isn't settled in HSE06 and DD-RSH-CAM."}, {"member": "Si", "note": "A hydrogen-like model gives it in each method.", "r²SCAN+rVV10": 0.0, "HSE06": 0.0, "DD-RSH-CAM": 0.0}, {"member": "P", "note": "None was found in r²SCAN+rVV10 and DD-RSH-CAM.", "HSE06": 0.47}, {"member": "Ar", "note": "None was found in each method."}, {"member": "K", "note": "A hydrogen-like model gives it in each method.", "r²SCAN+rVV10": 0.0, "HSE06": 0.0, "DD-RSH-CAM": 0.0}, {"member": "Mn", "note": "None is counted, though there may be one, in r²SCAN+rVV10. It isn't settled in HSE06 and DD-RSH-CAM."}, {"member": "Fe", "note": "It isn't settled in HSE06 and DD-RSH-CAM.", "r²SCAN+rVV10": 0.08}, {"member": "Ni", "note": "None is counted, though there may be one, in r²SCAN+rVV10. It isn't settled in DD-RSH-CAM.", "HSE06": 0.09}, {"member": "Cu", "note": "A hydrogen-like model gives it in each method.", "r²SCAN+rVV10": 0.0, "HSE06": 0.0, "DD-RSH-CAM": 0.0}, {"member": "Zn", "note": "It is (+2/0) in each method. It was also given starting structures that our other runs suggested, which other members may have lacked.", "r²SCAN+rVV10": 0.24, "HSE06": 0.25, "DD-RSH-CAM": 0.17}, {"member": "As", "note": "It is (+3/−1) in each method.", "r²SCAN+rVV10": 0.3, "HSE06": 0.34, "DD-RSH-CAM": 0.24}, {"member": "Mo", "note": "It is (+2/0) in r²SCAN+rVV10. It isn't settled in HSE06 and DD-RSH-CAM.", "r²SCAN+rVV10": 0.19}, {"member": "Ru", "note": "It is (+1/−2) in r²SCAN+rVV10 and HSE06. It was also given starting structures that our other runs suggested, which other members may have lacked.", "r²SCAN+rVV10": 0.23, "HSE06": 0.23, "DD-RSH-CAM": 0.16}, {"member": "Pd", "note": "None is counted, though there may be one, in each method."}, {"member": "Ag", "note": "A hydrogen-like model gives it in each method.", "r²SCAN+rVV10": 0.0, "HSE06": 0.0, "DD-RSH-CAM": 0.0}, {"member": "Ta", "note": "It is (+3/−1) in HSE06. It isn't settled in DD-RSH-CAM. It was also given starting structures that our other runs suggested, which other members may have lacked. At a charge of +5 it has taken one Sb's site in r²SCAN+rVV10, so the atom without a site is the host's.", "r²SCAN+rVV10": 0.15, "HSE06": 0.16}, {"member": "W", "note": "It is (+2/0) in each method.", "r²SCAN+rVV10": 0.33, "HSE06": 0.34, "DD-RSH-CAM": 0.21}, {"member": "Pt", "note": "None is counted, though there may be one, in each method."}, {"member": "Au", "note": "It is (+1/−1) in each method.", "r²SCAN+rVV10": 0.13, "HSE06": 0.16, "DD-RSH-CAM": 0.04}], "agreement": {"margin": 0.05, "all methods": {"on_each_member's_sign": {"agree": 6, "disagree": 0, "too_close_to_tell": 9}, "on_each_pair's_order": {"agree": 61, "disagree": 0, "too_close_to_tell": 43}}, "r²SCAN+rVV10 against HSE06": {"on_each_member's_sign": {"agree": 7, "disagree": 0, "too_close_to_tell": 7}, "on_each_pair's_order": {"agree": 65, "disagree": 0, "too_close_to_tell": 26}, "mean_difference": -0.01, "mean_absolute_difference_as_percent_of_the_mean_size": 7.7, "mean_absolute_difference_in_changes_between_members_as_percent_of_their_mean_size": 9.3}, "DD-RSH-CAM against HSE06": {"on_each_member's_sign": {"agree": 5, "disagree": 0, "too_close_to_tell": 9}, "on_each_pair's_order": {"agree": 49, "disagree": 0, "too_close_to_tell": 42}, "mean_difference": -0.0436, "mean_absolute_difference_as_percent_of_the_mean_size": 36.7, "mean_absolute_difference_in_changes_between_members_as_percent_of_their_mean_size": 36.4}}}, {"quantity": "the acceptor level, at which it turns negative, in eV above the valence-band top", "methods_and_checks": ["Each member is one guest atom in a supercell at one k-point, corrected for the cell's size, and usually by a larger cell in r²SCAN, which in narrow gaps has four. With VASP its structures were searched for in PBEsol and relaxed in r²SCAN, with rVV10 where that is named. The hybrids HSE06 and DD-RSH-CAM, in our DFT code, start mainly from those and from each other's, and r²SCAN's levels are set against HSE06's band edges, so the three aren't independent. Spin–orbit coupling is left out. Where an element has several sites, members may be on different ones. A value that isn't settled is left out, and the members' own records have further doubts. On 104 measured levels r²SCAN was 14% of the gap off on average, which passed our mark. It missed on 3d metals on a site and in Ge. On 105 measured levels HSE06 was 13% of the gap off on average, which passed our mark. It missed on 3d metals on a site, on interstitials and in Ge. On 98 measured levels DD-RSH-CAM was 16% of the gap off on average, which passed our mark. It missed on 3d metals on a site, on interstitials, in Ge, on single acceptors, on interstitial hydrogen and on 3d metals. The tests of the method as it's run here weren't blind: the calculation, and our rules for which values count, were refined after results on those cases had been seen, though nothing was fitted to them. In earlier blind tests against measurement, all three passed our mark on hydrogen and missed it on single donors, and r²SCAN passed it on 3d metals and missed it on single acceptors. A level in the gap is never negative, so the tally of signs says nothing here."], "members": [{"member": "H", "note": "It is (+1/−1) in each method.", "r²SCAN+rVV10": 0.14, "HSE06": 0.13, "DD-RSH-CAM": 0.05}, {"member": "Li", "note": "None was found in each method."}, {"member": "B", "note": "None is counted, though there may be one, in each method. At a charge of −1 the larger supercell gave no usable energy for its lowest state."}, {"member": "C", "note": "A hydrogen-like model gives it in each method.", "r²SCAN+rVV10": 0.0, "HSE06": 0.0, "DD-RSH-CAM": 0.0}, {"member": "N", "note": "None is counted, though there may be one, in r²SCAN+rVV10. It isn't settled in HSE06 and DD-RSH-CAM."}, {"member": "O", "note": "It is (0/−2) in each method.", "r²SCAN+rVV10": 0.04, "HSE06": 0.1, "DD-RSH-CAM": 0.01}, {"member": "F", "note": "A hydrogen-like model gives it in each method.", "r²SCAN+rVV10": 0.0, "HSE06": 0.0, "DD-RSH-CAM": 0.0}, {"member": "Na", "note": "None was found in each method."}, {"member": "Mg", "note": "None is counted, though there may be one, in each method."}, {"member": "Al", "note": "None is counted, though there may be one, in r²SCAN+rVV10. It isn't settled in HSE06 and DD-RSH-CAM."}, {"member": "Si", "note": "None is counted, though there may be one, in each method."}, {"member": "P", "note": "A hydrogen-like model gives it in each method.", "r²SCAN+rVV10": 0.0, "HSE06": 0.0, "DD-RSH-CAM": 0.0}, {"member": "Ar", "note": "None was found in each method."}, {"member": "K", "note": "None was found in each method."}, {"member": "Ti", "note": "None is counted, though there may be one, in r²SCAN+rVV10. It isn't settled in HSE06 and DD-RSH-CAM."}, {"member": "Cr", "note": "None is counted, though there may be one, in each method."}, {"member": "Mn", "note": "None is counted, though there may be one, in r²SCAN+rVV10. It isn't settled in HSE06 and DD-RSH-CAM."}, {"member": "Fe", "note": "None is counted, though there may be one, in r²SCAN+rVV10 and HSE06. It isn't settled in DD-RSH-CAM."}, {"member": "Co", "note": "None is counted, though there may be one, in HSE06. It isn't settled in r²SCAN+rVV10 and DD-RSH-CAM."}, {"member": "Ni", "note": "None is counted, though there may be one, in r²SCAN+rVV10 and HSE06. It isn't settled in DD-RSH-CAM."}, {"member": "Cu", "note": "None was found in each method."}, {"member": "Zn", "note": "None is counted, though there may be one, in each method. It was also given starting structures that our other runs suggested, which other members may have lacked."}, {"member": "As", "note": "It is (+3/−1) in each method.", "r²SCAN+rVV10": 0.13, "HSE06": 0.13, "DD-RSH-CAM": 0.04}, {"member": "Mo", "note": "None is counted, though there may be one, in r²SCAN+rVV10. It isn't settled in HSE06 and DD-RSH-CAM."}, {"member": "Ru", "note": "It is (+1/−2) in r²SCAN+rVV10 and HSE06. It is (0/−2) in DD-RSH-CAM. It was also given starting structures that our other runs suggested, which other members may have lacked.", "r²SCAN+rVV10": 0.2, "HSE06": 0.24, "DD-RSH-CAM": 0.18}, {"member": "Pd", "note": "None is counted, though there may be one, in each method."}, {"member": "Ag", "note": "None was found in each method."}, {"member": "Ta", "note": "It is (+3/−1) in HSE06. It isn't settled in DD-RSH-CAM. It was also given starting structures that our other runs suggested, which other members may have lacked. At a charge of +5 it has taken one Sb's site in r²SCAN+rVV10, so the atom without a site is the host's.", "r²SCAN+rVV10": 0.39, "HSE06": 0.31}, {"member": "W", "note": "None was found in each method."}, {"member": "Pt", "note": "None is counted, though there may be one, in each method."}, {"member": "Au", "note": "It is (+1/−1) in each method.", "r²SCAN+rVV10": 0.3, "HSE06": 0.31, "DD-RSH-CAM": 0.24}], "agreement": {"margin": 0.05, "all methods": {"on_each_member's_sign": {"agree": 3, "disagree": 0, "too_close_to_tell": 6}, "on_each_pair's_order": {"agree": 20, "disagree": 0, "too_close_to_tell": 16}}, "HSE06 against r²SCAN+rVV10": {"on_each_member's_sign": {"agree": 5, "disagree": 0, "too_close_to_tell": 4}, "on_each_pair's_order": {"agree": 26, "disagree": 0, "too_close_to_tell": 10}, "mean_difference": 0.00222, "mean_absolute_difference_as_percent_of_the_mean_size": 16.7, "mean_absolute_difference_in_changes_between_members_as_percent_of_their_mean_size": 24.7}, "DD-RSH-CAM against r²SCAN+rVV10": {"on_each_member's_sign": {"agree": 2, "disagree": 0, "too_close_to_tell": 6}, "on_each_pair's_order": {"agree": 13, "disagree": 0, "too_close_to_tell": 15}, "mean_difference": -0.0363, "mean_absolute_difference_as_percent_of_the_mean_size": 35.8, "mean_absolute_difference_in_changes_between_members_as_percent_of_their_mean_size": 35.2}}}, {"quantity": "formation energy from the elements at 0 K, with the Fermi level in mid-gap, in eV", "methods_and_checks": ["The guest comes from its element at 0 K, and any atom that it replaces returns to its own, so no compound limits their chemical potentials. The Fermi level is in the middle of HSE06's gap, and each method has its own lowest charge there. The elements have r²SCAN's structures and magnetic orders in each method, but for weak moments and moves worth under 0.05 eV, and any change that r²SCAN found in a larger supercell is added in each. Unless it's noted otherwise, the r²SCAN and rev-vdW-DF2 values are VASP's, shifted by our DFT code's difference from it on single points in r²SCAN. The HSE06 value comes from the same code and supercells as its levels, with no dispersion forces. The rev-vdW-DF2 value comes from single points in VASP on r²SCAN's structures and spins, at each charge within 0.5 eV of the lowest in r²SCAN. HSE06's and rev-vdW-DF2's formation energies haven't been checked against measurements."], "members": [{"member": "H", "r²SCAN+rVV10": 0.83, "HSE06": 0.83, "rev-vdW-DF2": 0.91}, {"member": "Li", "r²SCAN+rVV10": -1.11, "HSE06": -1.08, "rev-vdW-DF2": -0.98}, {"member": "B", "note": "At a charge of −1 the larger supercell gave no usable energy for its lowest state.", "r²SCAN+rVV10": 2.27, "HSE06": 2.2, "rev-vdW-DF2": 2.33}, {"member": "C", "r²SCAN+rVV10": 3.36, "HSE06": 3.38, "rev-vdW-DF2": 3.24}, {"member": "N", "r²SCAN+rVV10": 2.1, "rev-vdW-DF2": 2.06}, {"member": "O", "r²SCAN+rVV10": -1.04, "HSE06": -0.74, "rev-vdW-DF2": -1.11}, {"member": "F", "r²SCAN+rVV10": -2.52, "HSE06": -2.27, "rev-vdW-DF2": -2.38}, {"member": "Na", "r²SCAN+rVV10": -0.9, "HSE06": -0.76, "rev-vdW-DF2": -0.61}, {"member": "Mg", "r²SCAN+rVV10": -0.6, "HSE06": -0.6, "rev-vdW-DF2": -0.46}, {"member": "Al", "r²SCAN+rVV10": 0.36, "rev-vdW-DF2": 0.43}, {"member": "Si", "r²SCAN+rVV10": 1.62, "HSE06": 1.51, "rev-vdW-DF2": 1.71}, {"member": "P", "r²SCAN+rVV10": 1.75, "HSE06": 1.69, "rev-vdW-DF2": 1.66}, {"member": "Ar", "r²SCAN+rVV10": 2.05, "HSE06": 2.27, "rev-vdW-DF2": 2.12}, {"member": "K", "r²SCAN+rVV10": -0.46, "HSE06": -0.24, "rev-vdW-DF2": -0.15}, {"member": "Ti", "r²SCAN+rVV10": -0.08, "rev-vdW-DF2": 0.28}, {"member": "Cr", "r²SCAN+rVV10": 0.59, "rev-vdW-DF2": 1.16}, {"member": "Mn", "r²SCAN+rVV10": 0.07, "rev-vdW-DF2": 0.81}, {"member": "Fe", "note": "The charge in mid-gap is +1 in r²SCAN+rVV10, +2 in HSE06, 0 in rev-vdW-DF2. HSE06's value rests on elemental Fe, and a hybrid is poorly suited to a magnetic metal.", "r²SCAN+rVV10": 1.39, "HSE06": 0.68, "rev-vdW-DF2": 1.35}, {"member": "Co", "note": "The charge in mid-gap is +1 in r²SCAN+rVV10, −1 in rev-vdW-DF2.", "r²SCAN+rVV10": 1.12, "rev-vdW-DF2": 1.0}, {"member": "Ni", "note": "The charge in mid-gap is 0 in r²SCAN+rVV10, +1 in HSE06, 0 in rev-vdW-DF2. HSE06's value rests on elemental Ni, and a hybrid is poorly suited to a magnetic metal.", "r²SCAN+rVV10": 0.75, "HSE06": 0.44, "rev-vdW-DF2": 0.6}, {"member": "Cu", "r²SCAN+rVV10": 0.71, "HSE06": 0.43, "rev-vdW-DF2": 0.74}, {"member": "Zn", "note": "It was also given starting structures that our other runs suggested, which other members may have lacked.", "r²SCAN+rVV10": 0.45, "HSE06": 0.3, "rev-vdW-DF2": 0.54}, {"member": "As", "r²SCAN+rVV10": 1.75, "HSE06": 1.7, "rev-vdW-DF2": 1.61}, {"member": "Mo", "note": "The charge in mid-gap is +2 in r²SCAN+rVV10, 0 in rev-vdW-DF2.", "r²SCAN+rVV10": 1.98, "rev-vdW-DF2": 1.96}, {"member": "Ru", "note": "The charge in mid-gap is −2 in r²SCAN+rVV10, +1 in HSE06, −2 in rev-vdW-DF2. HSE06's value rests on elemental Ru, and a hybrid is poorly suited to a metal with partly filled d bands. It was also given starting structures that our other runs suggested, which other members may have lacked.", "r²SCAN+rVV10": 1.54, "HSE06": 1.16, "rev-vdW-DF2": 1.5}, {"member": "Pd", "note": "HSE06's value rests on elemental Pd, and a hybrid is poorly suited to a metal with partly filled d bands.", "r²SCAN+rVV10": 0.23, "HSE06": -0.12, "rev-vdW-DF2": 0.16}, {"member": "Ag", "r²SCAN+rVV10": 0.59, "HSE06": 0.47, "rev-vdW-DF2": 0.63}, {"member": "Ta", "note": "The charge in mid-gap is +2 in r²SCAN+rVV10, +3 in HSE06, +1 in rev-vdW-DF2. HSE06's value rests on elemental Ta, and a hybrid is poorly suited to a metal with partly filled d bands. It was also given starting structures that our other runs suggested, which other members may have lacked. At a charge of +5 it has taken one Sb's site in r²SCAN+rVV10, so the atom without a site is the host's.", "r²SCAN+rVV10": 1.87, "HSE06": 1.66, "rev-vdW-DF2": 1.95}, {"member": "W", "note": "HSE06's value rests on elemental W, and a hybrid is poorly suited to a metal with partly filled d bands.", "r²SCAN+rVV10": 2.88, "HSE06": 2.72, "rev-vdW-DF2": 2.77}, {"member": "Pt", "note": "HSE06's value rests on elemental Pt, and a hybrid is poorly suited to a metal with partly filled d bands.", "r²SCAN+rVV10": 0.58, "HSE06": 0.2, "rev-vdW-DF2": 0.69}, {"member": "Au", "r²SCAN+rVV10": 1.04, "HSE06": 0.91, "rev-vdW-DF2": 1.0}], "agreement": {"margin": 0.1, "all methods": {"on_each_member's_sign": {"agree": 28, "disagree": 1, "too_close_to_tell": 2}, "on_each_pair's_order": {"agree": 420, "disagree": 15, "too_close_to_tell": 30}}, "rev-vdW-DF2 against r²SCAN+rVV10": {"on_each_member's_sign": {"agree": 29, "disagree": 0, "too_close_to_tell": 2}, "on_each_pair's_order": {"agree": 428, "disagree": 12, "too_close_to_tell": 25}, "mean_difference": 0.0758, "mean_absolute_difference_as_percent_of_the_mean_size": 11.5, "mean_absolute_difference_in_changes_between_members_as_percent_of_their_mean_size": 14.3}, "HSE06 against r²SCAN+rVV10": {"on_each_member's_sign": {"agree": 23, "disagree": 1}, "on_each_pair's_order": {"agree": 260, "disagree": 2, "too_close_to_tell": 14}, "mean_difference": -0.0954, "mean_absolute_difference_as_percent_of_the_mean_size": 14.4, "mean_absolute_difference_in_changes_between_members_as_percent_of_their_mean_size": 16.9}}}, {"quantity": "its charge with the Fermi level in mid-gap", "methods_and_checks": ["Each member is one guest atom in a supercell at one k-point, corrected for the cell's size, and usually by a larger cell in r²SCAN, which in narrow gaps has four. With VASP its structures were searched for in PBEsol and relaxed in r²SCAN, with rVV10 where that is named. The hybrids HSE06 and DD-RSH-CAM, in our DFT code, start mainly from those and from each other's, and r²SCAN's levels are set against HSE06's band edges, so the three aren't independent. Spin–orbit coupling is left out. Where an element has several sites, members may be on different ones. A value that isn't settled is left out, and the members' own records have further doubts. On 104 measured levels r²SCAN was 14% of the gap off on average, which passed our mark. It missed on 3d metals on a site and in Ge. On 105 measured levels HSE06 was 13% of the gap off on average, which passed our mark. It missed on 3d metals on a site, on interstitials and in Ge. On 98 measured levels DD-RSH-CAM was 16% of the gap off on average, which passed our mark. It missed on 3d metals on a site, on interstitials, in Ge, on single acceptors, on interstitial hydrogen and on 3d metals. The tests of the method as it's run here weren't blind: the calculation, and our rules for which values count, were refined after results on those cases had been seen, though nothing was fitted to them. In earlier blind tests against measurement, all three passed our mark on hydrogen and missed it on single donors, and r²SCAN passed it on 3d metals and missed it on single acceptors. In the tallies, a charge of 0 or two equal charges count as too close to tell."], "members": [{"member": "H", "r²SCAN+rVV10": -1.0, "HSE06": -1.0, "DD-RSH-CAM": -1.0}, {"member": "Li", "r²SCAN+rVV10": 1.0, "HSE06": 1.0, "DD-RSH-CAM": 1.0}, {"member": "B", "note": "At a charge of −1 the larger supercell gave no usable energy for its lowest state.", "r²SCAN+rVV10": 1.0, "HSE06": 1.0, "DD-RSH-CAM": 1.0}, {"member": "C", "r²SCAN+rVV10": -2.0, "HSE06": -2.0, "DD-RSH-CAM": -2.0}, {"member": "N", "r²SCAN+rVV10": -1.0}, {"member": "O", "r²SCAN+rVV10": -2.0, "HSE06": -2.0, "DD-RSH-CAM": -2.0}, {"member": "F", "r²SCAN+rVV10": -1.0, "HSE06": -1.0, "DD-RSH-CAM": -1.0}, {"member": "Na", "r²SCAN+rVV10": 1.0, "HSE06": 1.0, "DD-RSH-CAM": 1.0}, {"member": "Mg", "r²SCAN+rVV10": 2.0, "HSE06": 2.0, "DD-RSH-CAM": 2.0}, {"member": "Al", "r²SCAN+rVV10": 1.0}, {"member": "Si", "r²SCAN+rVV10": 2.0, "HSE06": 2.0, "DD-RSH-CAM": 2.0}, {"member": "P", "r²SCAN+rVV10": -1.0, "HSE06": -1.0, "DD-RSH-CAM": -1.0}, {"member": "Ar", "r²SCAN+rVV10": 0.0, "HSE06": 0.0, "DD-RSH-CAM": 0.0}, {"member": "K", "r²SCAN+rVV10": 1.0, "HSE06": 1.0, "DD-RSH-CAM": 1.0}, {"member": "Ti", "r²SCAN+rVV10": 2.0}, {"member": "Cr", "r²SCAN+rVV10": 1.0}, {"member": "Mn", "r²SCAN+rVV10": 2.0}, {"member": "Fe", "r²SCAN+rVV10": 1.0, "HSE06": 2.0}, {"member": "Co", "r²SCAN+rVV10": 1.0}, {"member": "Ni", "r²SCAN+rVV10": 0.0, "HSE06": 1.0}, {"member": "Cu", "r²SCAN+rVV10": 1.0, "HSE06": 1.0, "DD-RSH-CAM": 1.0}, {"member": "Zn", "note": "It was also given starting structures that our other runs suggested, which other members may have lacked.", "r²SCAN+rVV10": 0.0, "HSE06": 0.0, "DD-RSH-CAM": 0.0}, {"member": "As", "r²SCAN+rVV10": -1.0, "HSE06": -1.0, "DD-RSH-CAM": -1.0}, {"member": "Mo", "r²SCAN+rVV10": 2.0}, {"member": "Ru", "note": "It was also given starting structures that our other runs suggested, which other members may have lacked.", "r²SCAN+rVV10": -2.0, "HSE06": 1.0, "DD-RSH-CAM": 0.0}, {"member": "Pd", "r²SCAN+rVV10": 0.0, "HSE06": 0.0, "DD-RSH-CAM": 0.0}, {"member": "Ag", "r²SCAN+rVV10": 1.0, "HSE06": 1.0, "DD-RSH-CAM": 1.0}, {"member": "Ta", "note": "It was also given starting structures that our other runs suggested, which other members may have lacked. At a charge of +5 it has taken one Sb's site in r²SCAN+rVV10, so the atom without a site is the host's.", "r²SCAN+rVV10": 2.0, "HSE06": 3.0}, {"member": "W", "r²SCAN+rVV10": 0.0, "HSE06": 0.0, "DD-RSH-CAM": 0.0}, {"member": "Pt", "r²SCAN+rVV10": 0.0, "HSE06": 0.0, "DD-RSH-CAM": 0.0}, {"member": "Au", "r²SCAN+rVV10": 1.0, "HSE06": 1.0, "DD-RSH-CAM": 1.0}], "agreement": {"all methods": {"on_each_member's_sign": {"agree": 17, "disagree": 1, "too_close_to_tell": 6}, "on_each_pair's_order": {"agree": 195, "disagree": 9, "too_close_to_tell": 72}}, "HSE06 against r²SCAN+rVV10": {"on_each_member's_sign": {"agree": 17, "disagree": 1, "too_close_to_tell": 6}, "on_each_pair's_order": {"agree": 195, "disagree": 9, "too_close_to_tell": 72}, "mean_difference": 0.25, "mean_absolute_difference_as_percent_of_the_mean_size": 25.0, "mean_absolute_difference_in_changes_between_members_as_percent_of_their_mean_size": 32.5}, "DD-RSH-CAM against r²SCAN+rVV10": {"on_each_member's_sign": {"agree": 15, "disagree": 0, "too_close_to_tell": 6}, "on_each_pair's_order": {"agree": 160, "disagree": 4, "too_close_to_tell": 46}, "mean_difference": 0.0952, "mean_absolute_difference_as_percent_of_the_mean_size": 9.5, "mean_absolute_difference_in_changes_between_members_as_percent_of_their_mean_size": 13.4}}}, {"quantity": "the distance from the guest to its nearest atom at that charge, in Å", "methods_and_checks": ["It is VASP's, in the first supercell, after a search in PBEsol, and wasn't checked against measurement. Each functional relaxes from the last one's structure, and stops once it's predicted to gain under 8 meV more (16 in r²SCAN, after its first step), so distances may be a few hundredths of an Å off its own minimum, or still the last one's."], "members": [{"member": "H", "r²SCAN+rVV10": 1.75}, {"member": "Li", "r²SCAN+rVV10": 2.91}, {"member": "B", "note": "At a charge of −1 the larger supercell gave no usable energy for its lowest state.", "r²SCAN+rVV10": 2.29}, {"member": "C", "r²SCAN+rVV10": 2.12}, {"member": "N", "r²SCAN+rVV10": 2.07}, {"member": "O", "r²SCAN+rVV10": 2.14}, {"member": "F", "r²SCAN+rVV10": 2.04}, {"member": "Na", "r²SCAN+rVV10": 3.0}, {"member": "Mg", "r²SCAN+rVV10": 2.9}, {"member": "Al", "r²SCAN+rVV10": 2.63}, {"member": "Si", "r²SCAN+rVV10": 2.54}, {"member": "P", "r²SCAN+rVV10": 2.41}, {"member": "Ar", "r²SCAN+rVV10": 3.13}, {"member": "K", "r²SCAN+rVV10": 3.12}, {"member": "Ti"}, {"member": "Cr", "r²SCAN+rVV10": 2.86}, {"member": "Mn", "r²SCAN+rVV10": 2.85}, {"member": "Fe", "r²SCAN+rVV10": 2.76}, {"member": "Co", "r²SCAN+rVV10": 2.77}, {"member": "Ni", "r²SCAN+rVV10": 2.55}, {"member": "Cu", "r²SCAN+rVV10": 2.54}, {"member": "Zn", "note": "It was also given starting structures that our other runs suggested, which other members may have lacked.", "r²SCAN+rVV10": 2.6}, {"member": "As", "r²SCAN+rVV10": 2.56}, {"member": "Mo", "r²SCAN+rVV10": 2.77}, {"member": "Ru", "note": "It was also given starting structures that our other runs suggested, which other members may have lacked.", "r²SCAN+rVV10": 2.56}, {"member": "Pd", "r²SCAN+rVV10": 2.84}, {"member": "Ag", "r²SCAN+rVV10": 2.91}, {"member": "Ta", "note": "It was also given starting structures that our other runs suggested, which other members may have lacked. At a charge of +5 it has taken one Sb's site in r²SCAN+rVV10, so the atom without a site is the host's.", "r²SCAN+rVV10": 2.72}, {"member": "W", "r²SCAN+rVV10": 2.48}, {"member": "Pt", "r²SCAN+rVV10": 2.55}, {"member": "Au", "r²SCAN+rVV10": 2.87}]}]}